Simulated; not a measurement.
{"formula": "Y2Ag3Au2", "space_group": "Cmmm", "property": "electric field gradients and quadrupole couplings", "method": {"name": "r²SCAN", "program": "dft", "known_error": "These runs use's own PAW data, which differ from the ground state's."}, "notes": ["The gradients are for atoms at rest. Vzz is the tensor's principal value of largest size. A coupling is the size of eQVzz/h, for the isotope's tabulated quadrupole moment Q (Stone, IAEA, INDC(NDS)-0833, 2021). A site's number counts its element's sites in the structure's order.", "Spin–orbit coupling is left out, which can move the gradients at and beside Au. In our tests it moved some heavy elements' by next to nothing, and Bi's in Bi₂Se₃ by over half."], "caution": "Some of these results are doubtful; see the notes after them.", "values": {"sites": {"Y": {"Vzz_1e21_V_per_m2": 4.45, "asymmetry": 0.19}, "Ag1": {"Vzz_1e21_V_per_m2": 9.99, "asymmetry": 0.07}, "Ag2": {"Vzz_1e21_V_per_m2": -7.68, "asymmetry": 0.1}, "Au": {"Vzz_1e21_V_per_m2": 32.1, "asymmetry": 0.96, "Vzz_axis": "along c", "isotope": "197Au", "quadrupole_coupling_size_MHz": 424, "highest_NQR_line_MHz": 242}}}, "structure": {"cell": {"a": 4.045, "b": 20.487, "c": 3.611}, "sites": [["Y", "4i", 0, 0.1506, 0], ["Ag", "2a", 0, 0, 0], ["Ag", "4j", 0, 0.4344, 0.5], ["Au", "4j", 0, 0.2952, 0.5]], "relaxed_in": "r²SCAN", "starting_structure": "a calculated one from the Alexandria database"}, "ground_state": {"method": "r²SCAN", "program": "dft", "energy_above_hull_meV_per_atom": 83, "magnetic_order": "none"}, "notes_on_the_results": {"notes": ["By Löwdin's projections in the DFT code, Au's d orbitals hold 9.61 electrons, and dxy + dx²−y² − (dxz + dyz)/2 − dz² is −0.01, with z along the axis of Vzz. These counts move charge from anions to cations, so they compare only between sites with like neighbours, and to about 0.03 electron. A positive imbalance makes Vzz more positive, but uneven p orbitals, which aren't counted, often outweigh it.", "The gradient at Au is less sure than the known error says. Those of linear gold(I) were 11 to 38% too small, and those of square-planar gold(III) up to 1.9 mm/s off, most of all where the measured one is near zero.", "At Y, Ag1 and Ag2, a coarser mesh of k-points may change the gradient by up to a quarter, or by 0.04 × 10²¹ V/m² where it is small.", "Where the asymmetry is near 1, Vzz's sign and axis say little."]}, "run_times": {"this_property": ["r²SCAN single point with electric field gradients (7 atoms, 2,700 k-points): 1.7 min on 4 vCPUs (Intel Xeon).", "r²SCAN single point with electric field gradients on a coarser k-mesh as a check (7 atoms, 1,248 k-points): 81 s on 4 vCPUs (Intel Xeon).", "r²SCAN single point (7 atoms, 640 k-points): 51 s on 4 vCPUs (Intel Xeon).", "Together these used 16 vCPU-minutes."]}}